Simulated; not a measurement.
{"formula": "V4C2PS", "space_group": "P-6m2", "property": "optical response and colour of a metal", "method": {"name": "r²SCAN", "program": "dft", "known_error": "In our tests on 21 metals, its reflectance near 633 nm missed the measured one by 4 percentage points in the median, but by 19 to 28 in copper, TiN and AuAl₂, and in an earlier test by 38 in VN."}, "notes": ["The spectrum is that of independent particles, without local fields or spin–orbit coupling. The free electrons' damping isn't calculated, but taken as 0.1 eV. The transitions between bands are smeared by 0.1 eV, and their lifetimes, which would smooth peaks and dips, are left out.", "A reflectance is a flat surface's at normal incidence, and the colour is that of its mirror reflection in daylight. They and ε are means over polarisations. The film is free-standing and has that mean ε, and the sunlight is AM1.5G. The sphere is far smaller than the wavelength, and a value for a range is a mean over photon energy. The dip is the lowest clear local minimum from 390 to 750 nm, and its place is only rough.", "These are the figures of the magnetic order that is given, and can change much with that order. The plasma energy and colour can be far off if the moments are false.", "The lowest plasmon is taken as the first energy at which ε₁ rises through zero with an ε₂ under 2, or under 5 if that zero is sharp. The strongest peak of energy loss can lie far higher. Over 8 eV ε₁ often grazes zero, so the plasmon can be many eV wide, and another zero could have counted. Its energy hasn't been tested against measurement."], "caution": "The crystal's structure or ground state is in some doubt; see the notes after the results.", "values": {"unscreened_plasma_energy_of_free_electrons_eV": 4.02, "least_unscreened_plasma_energy_over_polarisations_eV": 3.95, "polarisation_of_plasmon_and_onset": "none, as they are those of the mean ε", "lowest_plasmon_eV": 23.44, "interband_onset_eV": null, "reflectance_percent": {"450 nm": 43, "550 nm": 52, "633 nm": 50, "650 nm": 50}, "permittivity_at_633_nm": {"ε1": 0.35, "ε2": 18}, "dip_in_reflectance": {"wavelength_nm": 410, "reflectance_percent": 39}, "interband_ε2": {"0.5 eV": 103, "0.75 eV": 67, "1 eV": 47, "1.25 eV": 25, "1.5 eV": 17, "2 eV": 18, "3 eV": 9.7, "5 eV": 13}, "colour_CIELAB": {"L*": 77, "a*": -4, "b*": 8, "C*": 9}, "sunlight_absorbed_by_an_opaque_piece_percent": 42, "daylight_through_a_10_nm_film_percent": 26, "width_of_hyperbolic_range_eV": 0.0, "absorption_of_a_small_sphere_in_water_um2_per_um3": {"400 to 700 nm": 16, "700 to 1350 nm": 6.1}, "mean_interband_ε2_from_800_to_2500_nm": 47}, "structure": {"cell": {"a": 3.092, "c": 10.736}, "sites": [["V", "2g", 0, 0, 0.3449], ["V", "2h", "1/3", "2/3", 0.1525], ["C", "2i", "2/3", "1/3", 0.2507], ["P", "1a", 0, 0, 0], ["S", "1d", "1/3", "2/3", 0.5]], "relaxed_in": "r²SCAN", "starting_structure": "a calculated one from the Open Quantum Materials Database"}, "ground_state": {"method": "r²SCAN", "program": "dft", "energy_above_hull_meV_per_atom": 65, "magnetic_order": "ferromagnetic", "kind_of_order_is_decided_in_this_method": false}, "notes_on_the_results": {"notes": ["The free electrons' plasma energy is 4.02 eV (4.1 across c and 3.9 along c). The mean ε₁ first rises through zero at 1.87 eV, but with an ε₂ of 18 that is too damped to count as a plasmon. The lowest zero that is sharp, or has little loss, is the plasmon at 23.44 eV.", "Up to 8 eV, the mean ε₂ of the transitions between bands has a local peak of 15 at 5.2 eV. It is already over 1 at 0.3 eV, the lowest energy that is looked at, so no onset is given. A clear window, in which it stays under 1 just above the plasmon, is looked for only where the plasmon lies under 5 eV.", "At 633 nm, by axis, ε is 3.3 + 14i across c and −5.5 + 26i along c. Depending on the polarisation, it reflects 44% across c and 62% along c, a contrast of 18 points.", "The absorption of a small sphere of it in water has no strong, clear peak between 0.5 and 5 eV. The sphere's plasmon needs ε₁ near −3.5 and a small ε₂.", "From 1.72 eV to 3.45 eV, ε₁ is negative for one polarisation and positive for another, and that is the widest of several such stretches. But to count as hyperbolic it has to be larger in size than ε₂ in both, and no such range is 0.05 eV wide. Within that stretch it comes nearest at 2.77 eV, where ε is 4.4 + 10i across c and −4.8 + 11i along c.", "The remaining notes are on the crystal's structure and ground state.", "DFT often gives a metal weak moments that the real one lacks, so this one's may not be real."]}, "run_times": {"this_property": ["r²SCAN single point with independent-particle optics (8 atoms, 1,280 k-points, 88 bands, k·p interpolation between the k-points, spin-polarised): 2.5 min on 4 vCPUs (AMD EPYC)."]}}